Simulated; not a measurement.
{"step": "CpH* → (Cp)* + H*", "abbreviations": {"CpH": "cyclopentadiene, C5H6", "Cp": "cyclopentadienyl, C5H5"}, "face": "TiN(100)", "about": "Part of a network of reactions for the thermal atomic layer deposition of TiN on itself. The slab was cut from the crystal at rev-vdW-DF2's lattice (a = 4.230 Å), and is 6.4 Å thick, with its lowest 50% of atoms held and N and Ti outermost. In rev-vdW-DF2 it had the lowest surface energy of 6 endings with the film's own formula, of 6 low-index faces that aren't polar, each in its smallest cell. In rev-vdW-DF2's tests of this slab with Cl, CO and an adatom, a finer k-mesh than the energies' moved an energy of adsorption by up to 0.03 eV (1.4%), a wider cell (where the site was the same) by 0.010 eV (0.5%), and more held layers by 0.12 eV (6.2%), where the percentages are of those energies' mean size. Its low work function can bring the program's warning of density in the vacuum, but 7.5 Å more vacuum moved the energies of NH₃, NH₂ and Br by under 0.001 eV (0.1% of their binding). Vibrations are taken on a rigid slab, so by the reduced mass the stretch of a bond to one of its N, other than H's, can be a quarter or more too low.", "method": "Plane-wave PAW DFT in our DFT code. rev-vdW-DF2 made the structures and vibrations, from starts that learned potentials proposed, and r²SCAN+rVV10, optB88-vdW and RPBE are single points on those structures. optB88-vdW is close kin to rev-vdW-DF2, so their agreement shows little, and RPBE has no dispersion, so it binds large fragments too weakly. A star marks what is adsorbed. Each fragment is alone in its cell on a clean face, where a film that grows is crowded and rough. Energies are electronic, with no zero-point energy unless they say so. The slab is Ti48N48, with its lowest 48 atoms held, in a cell of 1.07 nm² by 22.5 Å, with a dipole correction. Its k-mesh is 2×2 shifted for structures and 3×3 for energies, which are extrapolated from a Gaussian smearing of 0.2 eV. Each energy had a search for lower electronic states. rev-vdW-DF2's also tested for a magnet, and the other methods have spin only where it found one. Wavenumbers are with the slab held still, so by the reduced mass the stretch of a bond to one of its atoms is too low, by up to about half where that atom is much the lighter. Reactants and products are each at their lowest found, and apart, from runs that aren't among those timed here. Free molecules and solids were relaxed in rev-vdW-DF2 too, in cells and meshes of their own, and each method has one cutoff for them and the slab. Atoms count as bonded within 1.22 times the sum of their covalent radii plus 0.1 Å, and hollows of different stacking aren't told apart.", "search": "The learned potential PET-MAD began 18 scans and 40 guesses with the bonds half made, and refined the lowest, which it also tried at 24 other places. Another learned potential climbed from 32 copies of the lowest tops. DFT tried 3 of the lowest paths, and a lower one may exist. Moves between sites and conformers are taken to be faster than the step. One calculator jumped between all these structures, which is the likely cause of any warning on its trajectory's energy.", "known_errors": ["Against 15 barriers of small molecules on Ru, Rh, Ir and NiAl, derived from measurements (three are those of functionals that match molecular beams, one of them RPBE), the mean absolute error was 0.41 eV (46% of the mean size) in rev-vdW-DF2, 0.50 (55%) in r²SCAN+rVV10, 0.35 (39%) in optB88-vdW and 0.16 (18%) in RPBE. On average rev-vdW-DF2 put the 7 from the gas 0.56 eV (77%) too low, the 5 splittings on the surface 0.29 eV (31%) too low and the 3 recombinations 0.28 eV (22%) too high. In rev-vdW-DF2, 29 differences between them of over 0.2 eV (0.87 on average) were 58% off, and 86% had the right sign. So rev-vdW-DF2 missed our pass mark (0.2 eV and 25%, with differences under 50% off and 85% right in sign). RPBE met it. Trends between faces are barely tested. No measured case had a halogen, a precursor or a large ligand, or was on Mo or a silicide.", "A random 162 steps were searched again on PET-MAD alone, about three times as hard and from another seed. In rev-vdW-DF2 its top was over 0.1 eV lower (about 14% of a typical barrier) in 24, and that much higher in 11. Only 10 of the lower ones were converged saddles that lead to the products, and those were at most 0.5 eV lower.", "As a test of the program alone, VASP made r²SCAN+rVV10 single points on the same structures for 1099 steps of smaller fragments without spin. Its barriers differed from our DFT code's by a mean 0.004 eV (0.6% of their mean size), and by at most 0.03."], "outcome": "The top is a saddle that was converged on DFT's forces, with a negative curvature along its mode. DFT relaxations from its two sides gave the structures before and after it. Those could stop at 0.05 eV/Å, so either may be a shelf and no true minimum.", "top_above_the_reactants_eV": {"rev-vdW-DF2": 0.6, "r²SCAN+rVV10": 0.58, "optB88-vdW": 0.67, "RPBE": 0.69, "range": "0.11 eV, 17% of their mean size (0.09 eV without RPBE)"}, "top_above_the_free_molecule_eV": {"rev-vdW-DF2": -0.08, "r²SCAN+rVV10": -0.25, "optB88-vdW": -0.13, "RPBE": 1.0, "range": "1.25 eV, 342% of their mean size (0.17 eV without RPBE)", "signs": "differ, but only by RPBE's"}, "reaction_energy_eV": {"rev-vdW-DF2": -0.28, "r²SCAN+rVV10": -0.53, "optB88-vdW": -0.34, "RPBE": -0.14, "range": "0.39 eV, 121% of their mean size (0.25 eV without RPBE)", "signs": "agree"}, "rates": {"about": "By transition-state theory, at kT/h over the highest in free energy of the top and the two sides, with no tunnelling, diffusion or count of equivalent paths. Where two fragments meet, a constant is per site, and is to be multiplied by both coverages. The adsorbate's atoms vibrate harmonically on a rigid slab, with imaginary modes and those under 50 cm⁻¹ raised to that, which understates the entropy of what is loosely bound.", "°C": [200, 300, 400], "forward": {"rev-vdW-DF2_zero_point_change_to_the_top_eV": -0.15, "rev-vdW-DF2_prefactor_over_the_top_at_300_°C_per_s": "3.0e+12", "log10_rate_constant_per_s": {"rev-vdW-DF2": [7.6, 8.4, 9.1], "r²SCAN+rVV10": [7.8, 8.6, 9.2], "optB88-vdW": [6.8, 7.8, 8.6], "RPBE": [6.7, 7.7, 8.5], "range": [1.1, 0.9, 0.7], "range_without_RPBE": [1.0, 0.8, 0.6]}}, "backward": {"rev-vdW-DF2_zero_point_change_to_the_top_eV": 0.01, "rev-vdW-DF2_prefactor_over_the_top_at_300_°C_per_s": "6.4e+12", "log10_rate_constant_per_s": {"rev-vdW-DF2": [3.3, 5.0, 6.1], "r²SCAN+rVV10": [0.8, 2.9, 4.4], "optB88-vdW": [1.9, 3.8, 5.1], "RPBE": [3.8, 5.4, 6.5], "range": [3.0, 2.5, 2.1], "range_without_RPBE": [2.5, 2.1, 1.7]}}, "from_the_gas": {"about": "Of an ideal gas that is trapped at every collision, and then either leaves or takes this step, on 15 sites a nm².", "collisions_per_site_and_s_at_10_Pa": [9900.0, 9000.0, 8300.0], "log10_chance_per_collision": {"rev-vdW-DF2": [-2.1, -2.3, -2.4], "r²SCAN+rVV10": [-0.5, -0.9, -1.2], "optB88-vdW": [-1.7, -1.9, -2.1], "RPBE": [-13.7, -11.8, -10.5], "range": [13.2, 10.9, 9.3], "range_without_RPBE": [1.6, 1.4, 1.2]}}}, "in_rev-vdW-DF2": {"apart": {"CpH*": "no bond to the slab", "(Cp)*": "C to 1 Ti", "H*": "H to 1 Ti"}, "along_the_path": {"before": {"eV_against_the_top_on_the_structures_mesh": -0.61, "parting_C7–H8_Å": 1.11, "bonded": "no bond to the slab"}, "top": {"eV_against_the_top_on_the_structures_mesh": 0.0, "parting_C7–H8_Å": 1.39, "bonded": "no bond to the slab"}, "after": {"eV_against_the_top_on_the_structures_mesh": -0.42, "parting_C7–H8_Å": 2.02, "bonded": "C to 1 Ti; H to 1 N"}}, "at_the_top": {"bonds_to_the_slab_Å": "none, and the nearest contact is 1.37 Å", "own_bonds_Å": {"C1–C3": 1.45, "C3–C5": 1.39, "C5–C7": 1.45, "C7–H8": 1.39, "C1–C10": 1.39, "C7–C10": 1.45}, "bader_charge_e": -0.16, "bader_charges_e": {"C1": -0.12, "C3": -0.09, "C5": -0.1, "C7": -0.19, "C10": -0.08}, "work_function_eV": {"clean": 3.17, "with_it": 3.41}, "largest_move_of_a_slab_atom_Å": 0.07, "wavenumbers_cm-1": "1181i 42 57 67 148 206 283 586 607 704 708 789 811 824 862 879 968 989 1010 1035 1055 1100 1231 1244 1316 1367 1427 1473 3079 3100 3111 3122 3131", "structure_Å": "C1 0.00 0.00 2.67; H2 -1.08 -0.15 2.69; C3 0.68 1.28 2.67; H4 0.19 2.25 2.67; C5 2.04 1.05 2.78; H6 2.82 1.81 2.83; C7 2.27 -0.38 2.74; H8 2.25 -0.42 1.35; H9 3.18 -0.87 3.08; C10 0.96 -1.00 2.79; H11 0.77 -2.07 2.85"}}, "notes": ["In RPBE the reactant lies above the free molecule at this structure, so that method's rates here mean little.", "No barrier was sought between the gas and its adsorbed state."], "run_times": ["a search for a fragment's poses with the learned potential PET-MAD (107 atoms): 842 s on 16 vCPUs (Intel Xeon).", "a search for a step's saddles with the learned potential PET-MAD (107 atoms): 1,703 s on 16 vCPUs (Intel Xeon).", "rev-vdW-DF2 search for a saddle and its ends in our DFT code, with the learned potential PET-MAD choosing the steps, 2 runs (107 atoms): 565 to 863 s each on 16 vCPUs (Intel Xeon).", "rev-vdW-DF2 relaxation of a slab in our DFT code (96 atoms): 72 s on 16 vCPUs (Intel Xeon).", "rev-vdW-DF2 single point on a slab in our DFT code, with a search for lower electronic states, 3 runs (96 to 107 atoms): 50 to 317 s each on 16 vCPUs (AMD EPYC, Intel Xeon).", "r²SCAN+rVV10 single point on a slab in our DFT code, with a search for lower electronic states, 2 runs (96 to 107 atoms): 131 to 139 s each on 16 vCPUs (AMD EPYC).", "optB88-vdW single point on a slab in our DFT code, with a search for lower electronic states, 2 runs (96 to 107 atoms): 76 to 105 s each on 16 vCPUs (AMD EPYC, Intel Xeon).", "RPBE single point on a slab in our DFT code, with a search for lower electronic states, 2 runs (96 to 107 atoms): 47 to 137 s each on 16 vCPUs (Intel Xeon).", "searches for saddles and their ends with a learned potential, and not DFT (107 atoms): 15 s on one shared H100.", "rev-vdW-DF2 force constants of an adsorbate by finite differences in our DFT code, 2 runs (107 atoms): 522 to 709 s each on 16 vCPUs (AMD EPYC)."]}